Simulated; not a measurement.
{"formula": "NaPb2IO6", "space_group": "P2_1/c", "property": "electric field gradients and quadrupole couplings", "method": {"name": "r²SCAN", "program": "dft", "known_error": "In our tests on 74 crystals, 83 quadrupole couplings of various elements lay typically 10% from the measured ones, and within 25% four times in five, though small ones can be far off."}, "notes": ["The gradients are for atoms at rest. Vzz is the tensor's principal value of largest size. A coupling is the size of eQVzz/h, for the isotope's tabulated quadrupole moment Q (Stone, IAEA, INDC(NDS)-0833, 2021). A site's number counts its element's sites in the structure's order.", "Spin–orbit coupling is left out, which can move the gradients at and beside Pb and I. In our tests it moved some heavy elements' by next to nothing, and Bi's in Bi₂Se₃ by over half.", "We haven't compared a gradient at Pb with measurement, so the known error doesn't cover it.", "The remaining notes are on the crystal's structure and ground state.", "The gap in r²SCAN is typically 20 to 30% too narrow, by our tests.", "With spin–orbit coupling a gap in r²SCAN is usually too narrow, so it needn't be nearer the real one than the gap without."], "values": {"sites": {"Na": {"Vzz_1e21_V_per_m2": 0.52, "asymmetry": 0.53, "isotope": "23Na", "quadrupole_coupling_size_MHz": 1.3, "highest_NQR_line_MHz": 0.681}, "Pb": {"Vzz_1e21_V_per_m2": -10.8, "asymmetry": 0.62}, "I": {"Vzz_1e21_V_per_m2": -1.55, "asymmetry": 0.46, "Vzz_axis": "at 15° to its shortest bond (to O)", "isotope": "127I", "quadrupole_coupling_size_MHz": 25.8, "highest_NQR_line_MHz": 7.47}, "O1": {"Vzz_1e21_V_per_m2": 13.2, "asymmetry": 0.2, "isotope": "17O", "quadrupole_coupling_size_MHz": 8.2, "highest_NQR_line_MHz": 2.44}, "O2": {"Vzz_1e21_V_per_m2": 13.0, "asymmetry": 0.09, "isotope": "17O", "quadrupole_coupling_size_MHz": 8.07, "highest_NQR_line_MHz": 2.42}, "O3": {"Vzz_1e21_V_per_m2": 12.7, "asymmetry": 0.15, "isotope": "17O", "quadrupole_coupling_size_MHz": 7.85, "highest_NQR_line_MHz": 2.35}}}, "structure": {"cell": {"a": 6.023, "b": 5.687, "c": 10.15, "beta": 125.73}, "sites": [["Na", "2a", 0, 0, 0], ["Pb", "4e", 0.2652, 0.0142, 0.7589], ["I", "2d", 0.5, 0, 0.5], ["O", "4e", 0.2077, 0.0363, 0.2796], ["O", "4e", 0.3233, 0.2057, 0.5577], ["O", "4e", 0.3306, 0.7373, 0.5204]], "relaxed_in": "r²SCAN", "starting_structure": "a calculated one from the Materials Project"}, "ground_state": {"method": "r²SCAN", "program": "dft", "energy_above_hull_meV_per_atom": 0, "magnetic_order": "none"}, "notes_on_the_results": {"notes": ["By Löwdin's projections, I's p orbital along the axis of Vzz holds 0.83 electrons, and the two across it 0.83 each on average. These counts move charge from anions to cations, so they compare only between sites with like neighbours, and to about 0.03 electron. In our tests an imbalance of under 0.2 electron followed the gradient poorly."]}, "run_times": {"this_property": ["r²SCAN single point with electric field gradients (20 atoms, 144 k-points): 9 s on 16 vCPUs (AMD EPYC).", "r²SCAN single point (20 atoms, 144 k-points): 12 s on 16 vCPUs (AMD EPYC).", "Together these used 5.6 vCPU-minutes."]}}